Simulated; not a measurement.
{"formula": "FeSbTe", "space_group": "P2_1/c", "property": "orbital make-up of the electronic states", "method": {"name": "r²SCAN, with Löwdin's projections of the states", "program": "our DFT code", "known_error": "In our tests on 61 crystals, our DFT code and VASP agreed within 0.05 eV on a centre and 1 point on a share nine times in ten, but another choice of orbitals often changes a share by 10 to 60% of itself, and typically moves a centre by 0.1 eV, or by 0.3 for an early metal's d and 0.7 for a metal's p."}, "notes": ["Our DFT code projects the states on free atoms' orbitals, made orthogonal by Löwdin's method, and our own script averages over energy, so counts and shares are approximate.", "A shell's centre is the mean energy of the middle 80% of its filled states, over all its element's atoms, and its marks are the means around their 10% and 90% points. Its count includes its share of the bonds, so a formally empty shell has one too.", "Energies are from the Fermi level, and states are counted down to −12 eV, or −17 for Sb 5s, Sb 5p, Te 5s and Te 5p. A shell may have gaps between its marks, so its centre is a mean and needn't be a level. Weight in a distant band can pull a mark far out, and the centre too.", "Densities of states are of both spins, and are converged to about 5%, except beside narrow peaks and in dips. Those at the Fermi level are averaged over about 0.1 eV, so beside a steep edge they take in its tail.", "The rest of the states lies in shells that aren't named, such as most elements' outer s, or in no orbital, as between the atoms. Most metals' empty p shells aren't projected on, so their neighbours' counts and shares take in part of that weight.", "These states are calculated without spin–orbit coupling, which would split Sb 5p and Te 5p.", "The remaining notes are on the crystal's structure and ground state.", "A non-collinear magnetic order, of which none was calculated, may be lower.", "r²SCAN can give a metal moments that are too large, or that the real one lacks, and can choose the wrong order."], "values": {"filled_shells": {"Fe 3d": {"electrons_per_atom": 7.0, "centre_eV": -2.2, "lower_mark_eV": -4.1, "upper_mark_eV": -0.8}, "Sb 5s": {"electrons_per_atom": 1.7, "centre_eV": -9.65, "lower_mark_eV": -11.7, "upper_mark_eV": -5.6}, "Sb 5p": {"electrons_per_atom": 3.3, "centre_eV": -3.52, "lower_mark_eV": -7.3, "upper_mark_eV": -1.3}, "Te 5s": {"electrons_per_atom": 1.8, "centre_eV": -12.23, "lower_mark_eV": -13.5, "upper_mark_eV": -8.0}, "Te 5p": {"electrons_per_atom": 4.2, "centre_eV": -4.03, "lower_mark_eV": -6.8, "upper_mark_eV": -1.6}}, "states_at_the_fermi_level_per_eV_per_atom": 0.13, "mean_states_per_eV_per_atom_in_ranges_from_the_fermi_level": {"−1.5 to 0 eV": 0.62, "−0.3 to 0 eV": 0.22, "0 to 0.3 eV": 0.31, "0 to 1.5 eV": 0.68}, "shares_at_the_fermi_level_percent": {"Fe 3d": 53, "Te 5p": 20, "Sb 5p": 17, "Sb 5s": 4, "Te 5s": 3, "the rest": 4}, "states_at_the_fermi_level_per_eV_per_atom_of_its_element": {"Fe 3d": 0.21, "Sb 5s": 0.014, "Sb 5p": 0.066, "Te 5s": 0.01, "Te 5p": 0.08}}, "structure": {"cell": {"a": 6.573, "b": 6.41, "c": 6.565, "beta": 112.06}, "sites": [["Fe", "4e", 0.2474, 0.0008, 0.2469], ["Sb", "4e", 0.3581, 0.1459, 0.6417], ["Te", "4e", 0.1496, 0.6373, 0.3484]], "relaxed_in": "r²SCAN", "starting_structure": "a calculated one from the Materials Project"}, "ground_state": {"method": "r²SCAN", "program": "our DFT code", "energy_above_hull_meV_per_atom": 82, "magnetic_order": "antiferromagnetic"}, "notes_on_the_results": {"notes": ["Within 1.5 eV of the Fermi level the density of states, per eV and atom and averaged over about 0.1 eV, is highest (1.17) at −0.80 eV. Within 1.5 eV of the Fermi level it is lowest (0.12) at −0.05 eV."]}, "run_times": {"this_property": ["Our DFT code, r²SCAN single point with density of states (12 atoms, 6×6×6 k-mesh, 1,210-point k-mesh for the density of states, spin-polarised): 3.4 min on 16 vCPUs (AMD EPYC)."]}}